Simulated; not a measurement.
{"formula": "TlIn2Br4", "space_group": "C2/m", "property": "Bader charges", "method": {"name": "r²SCAN+rVV10, with Bader's analysis of the density", "program": "our DFT code", "known_error": "In our tests on over 100 crystals, our DFT code's and VASP's mean charges of an element differed by 0.01 e in the median, and by about 0.3 e at most, in perchlorates, where our DFT code's match a calculation with all the electrons."}, "notes": ["Sites are numbered by element in the order of the structure's list, and are given only where an element's atoms differ by 0.05 e or more.", "A Bader charge is not an oxidation state: in a salt it's usually smaller, and in an alloy it also counts how the atoms share the space.", "Our own script averages the atoms' charges, and gives any maximum of the density on a bond between two like atoms of a non-metal or metalloid to those atoms.", "The values leave out spin–orbit coupling.", "The remaining notes are on the crystal's structure and ground state.", "Without spin–orbit coupling, the gap in r²SCAN+rVV10 of a halide of Tl or Pb is typically about 10% too narrow."], "caution": "The crystal's structure or ground state is in some doubt; see the notes after the results.", "structure": {"cell": {"a": 13.237, "b": 10.326, "c": 9.875, "beta": 132.05}, "sites": [["Tl", "4i", 0.3815, 0, 0.6087], ["In", "2a", 0, 0, 0], ["In", "2c", 0, 0, 0.5], ["In", "4e", 0.25, 0.25, 0], ["Br", "4i", 0.2633, 0, 0.8153], ["Br", "4i", 0.3125, 0, 0.2457], ["Br", "8j", 0.0646, 0.1767, 0.3651]], "relaxed_in": "r²SCAN+rVV10", "starting_structure": "a calculated one from the Alexandria database"}, "values": {"mean_charges_e": {"Tl": 0.69, "In": 0.93, "Br": -0.64}, "charges_of_unlike_sites_e": {"In1": 0.73, "In2": 1.53, "In3": 0.72, "Br1": -0.63, "Br2": -0.68, "Br3": -0.62}, "mean_basin_volumes_Å3": {"Tl": 32.7, "In": 28.4, "Br": 38.3}}, "ground_state": {"method": "r²SCAN+rVV10", "program": "our DFT code", "energy_above_hull_meV_per_atom": 89, "magnetic_order": "none"}, "notes_on_the_results": {"notes": ["The basins leave out 3% of the cell, where the density is under 0.001 electrons per bohr³.", "The remaining notes are on the crystal's structure and ground state.", "The crystal's relaxation moved far from the starting structure."]}, "run_times": {"this_property": ["Our DFT code, r²SCAN+rVV10 single point with Bader charges (14 atoms, 72 k-points): 20 s on 16 vCPUs (Intel Xeon)."]}}